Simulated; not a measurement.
{"formula": "Sm3(BO3)S3", "space_group": "P-1", "property": "refractive index and optical absorption", "method": {"name": "r²SCAN by independent particles, moved to HSE06's gap, without excitons, local fields, phonons or spin–orbit coupling", "program": "our DFT code"}, "notes": ["The 4f electrons of Sm are held in the core, so every transition from or to them is missing, and the real crystal can absorb light below these onsets.", "The onsets share the error of HSE06's gap. In our tests on six semiconductors with 4f electrons in the core, HSE06's gap was narrower than the measured one, mostly an edge of absorption, by 0.35 eV on average and by up to 0.6.", "The remaining notes are on the crystal's structure and ground state.", "Sm is calculated as trivalent, with its 4f electrons held in the core, so their moment and levels are left out. Its PAW file is pslibrary's, regenerated with an added f projector that was set by agreement with VASP.", "Sm's empty 4f level may really lie below the conduction band, and narrow the gap.", "The gap in r²SCAN is typically 20 to 30% too narrow, by our tests."], "values": {"refractive_index_at_long_wavelengths": 2.31, "electronic_permittivity": 5.33, "refractive_index_at_589_nm": 2.42, "refractive_index_at_589_nm_by_polarisation": {"at 14° from c": 2.37, "at 17° from a": 2.42, "at 12° from b": 2.45}, "birefringence_at_long_wavelengths": 0.061, "birefringence_at_589_nm": 0.078, "abbe_number": null, "onset_of_direct_absorption_at_1_per_μm_eV": 2.89, "onset_above_band_gap_eV": 0.55, "onset_of_direct_absorption_at_10_per_μm_eV": 4.17, "direct_absorption_at_589_nm_per_μm": 0, "efficiency_of_an_ideal_solar_cell_0.5_μm_thick_by_direct_absorption_percent": 6.0}, "structure": {"cell": {"a": 4.03, "b": 7.663, "c": 11.272, "alpha": 91.27, "beta": 91.21, "gamma": 90.53}, "sites": [["Sm", "2i", 0.2258, 0.2408, 0.0051], ["Sm", "2i", 0.2302, 0.6302, 0.677], ["Sm", "2i", 0.2636, 0.1397, 0.6481], ["B", "2i", 0.3912, 0.5587, 0.1483], ["O", "2i", 0.2657, 0.6261, 0.0451], ["O", "2i", 0.2787, 0.4017, 0.1892], ["O", "2i", 0.324, 0.365, 0.8027], ["S", "2i", 0.2372, 0.6261, 0.4172], ["S", "2i", 0.2524, 0.9402, 0.8606], ["S", "2i", 0.2535, 0.1159, 0.3949]], "relaxed_in": "r²SCAN", "starting_structure": "a calculated one from the Materials Project"}, "ground_state": {"method": "r²SCAN", "program": "our DFT code", "energy_above_hull_meV_per_atom": 0, "magnetic_order_without_4f_moments": "none"}, "notes_on_the_results": {"notes": ["Every transition is moved up by 0.50 eV, which makes the least direct gap 2.37 eV, as in HSE06. The band gap in HSE06 is 2.34 eV, and without phonons nothing is absorbed between the two.", "The transition across r²SCAN's least direct gap, at Γ, is forbidden or nearly so: its Kane energy 2|p|²/m is under 0.01 eV. The first transition at that point whose mean Kane energy is 1 eV or more lies 1.34 eV higher.", "Direct absorption that is under 1 per μm, but can still matter in a thick piece, begins at the least direct gap of 2.37 eV.", "Some polarisation reaches 1 per μm at 2.84 eV, and at 3.22 eV all of them do, a spread of 0.38 eV. The first polarisation lies at 7° from b and the last at 11° from c, 88° apart.", "Up to 9 eV, the mean ε₂, smoothed, has a peak of 8.7 at 6.9 eV.", "The mean index rises by 0.0977 from 656 to 486 nm, for an Abbe number of 14.5, which doesn't count, since the crystal absorbs at or near those wavelengths.", "Sunlight (AM1.5G) offers 8.4 mA/cm² above the band gap of 2.34 eV, of which a film 500 nm thick on a mirror, with no reflection at its front, absorbs 3.2. With only the radiative loss of a perfect absorber with that gap, a film's efficiency would be 6.0%."], "on_the_method": {"known_error": "We have no test with 4f electrons held in the core, and in our tests on 54 other crystals with direct gaps over 1.2 eV, it missed the refractive index measured below the gap by 3% on average."}}, "run_times": {"this_property": ["Our DFT code, HSE06 single point with band energies (20 atoms, 24 k-points, bands at 3 k-points): 3.9 min on 16 vCPUs (AMD EPYC).", "Our DFT code, r²SCAN single point with independent-particle optics, 2 runs (20 atoms, 48 k-points): 13 s (1 k-point for the optics, 61 empty bands) and 3.6 min (100 empty bands) on 16 vCPUs (AMD EPYC).", "Together these used 2.0 vCPU-hours."]}}